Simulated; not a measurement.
{"formula": "Mg2FeRh3", "space_group": "P4/mmm", "property": "altermagnetism and spin splitting", "method": {"name": "r²SCAN", "program": "dft", "known_error": "Its classing of a given order agreed with a second analysis for all 137 antiferromagnets in our tests, so it is as sure as the calculated order and structure."}, "notes": ["In the calculated order, spins are parallel out to 8.64 Å, and opposed in 1/3 of the Fe–Fe pairs at 9.17 Å and in half at 9.66 Å. The real crystal's pattern can be another.", "The remaining notes are on the crystal's structure and ground state.", "r²SCAN puts the magnetic metals Cr, Fe and Co too low in energy beside many of their compounds, so one that has been made can seem unstable, most of all where that element is among its competing phases.", "r²SCAN can give a metal moments that are too large, or that the real one lacks, and can choose the wrong order."], "values": {"is_altermagnet": false, "largest_spin_moment_within_a_sphere_μB": 3.46}, "structure": {"cell": {"a": 3.056, "c": 9.166}, "sites": [["Mg", "2g", 0, 0, 0.3322], ["Fe", "1a", 0, 0, 0], ["Rh", "1d", 0.5, 0.5, 0.5], ["Rh", "2h", 0.5, 0.5, 0.1548]], "relaxed_in": "r²SCAN", "starting_structure": "a calculated one from the Alexandria database"}, "ground_state": {"method": "r²SCAN", "program": "dft", "energy_above_hull_meV_per_atom": 1, "magnetic_order": "antiferromagnetic"}, "notes_on_the_results": {"notes": ["It isn't an altermagnet, since a translation takes one spin's atoms to the other's, which makes the two spins' bands the same at every k-point. None of the orders that were searched is one."]}}